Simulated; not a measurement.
{"formula": "SrAgTeF", "space_group": "P4/nmm", "property": "phonon spectrum", "method": {"name": "harmonic phonons by finite displacements in r²SCAN", "program": "The DFT code for the forces and phonopy 4.13 for the interpolation, with our own scripts for the force constants and sums", "known_error": "In our tests of r²SCAN on insulators without moments, the highest optical frequency at Γ, without any longitudinal shift, was typically 1.3% from the measured one (91 crystals) and the entropy at 298 K 1.2% (62), with nine in ten within about 6 and 4%, but one soft polar mode was 30% too low."}, "notes": ["The force constants are from frozen waves at 8 distinct wavevectors, on a superlattice that is at least 12 Å across.", "The LO–TO splitting is from Born charges and ε∞ found by perturbation theory with r²SCAN.", "The optical frequencies at Γ are without the shift of the longitudinal modes.", "The sums over the modes are given whether or not the crystal survives to each temperature, and leave out anharmonicity and thermal expansion.", "An instability between the calculated wavevectors could be missed, as could a weak one to a uniform strain.", "The Debye temperature is that of a Debye spectrum with the same mean frequency, and can lie far from the usual one, which rests on the sound waves.", "The dispersion's lines are in the reciprocal axes of the conventional cell, and run from Γ up to the wave that doubles the primitive cell. A point with * is interpolated, which is least sure for the lowest branches, and can make a real mode imaginary. At ζ = 0 the longitudinal modes have their shift for that direction.", "The values leave out spin–orbit coupling.", "The remaining notes are on the crystal's structure and ground state.", "r²SCAN puts Cu's and Ag's filled d levels too high, so such a compound's gap is typically 0.6 to 1.1 eV too narrow, and can close.", "With spin–orbit coupling a gap in r²SCAN is usually too narrow, so it needn't be nearer the real one than the gap without."], "structure": {"origin_choice": 2, "cell": {"a": 4.333, "c": 9.697}, "sites": [["Ag", "2a", 0.75, 0.25, 0], ["Sr", "2c", 0.25, 0.25, 0.3657], ["Te", "2c", 0.25, 0.25, 0.8013], ["F", "2b", 0.75, 0.25, 0.5]], "relaxed_in": "r²SCAN", "starting_structure": "a calculated one from the Materials Project"}, "values": {"has_imaginary_modes": false, "highest_frequency_cm-1": 340, "optical_frequencies_at_gamma_cm-1": [52, 52, 54, 54, 72, 78, 95, 95, 101, 101, 118, 118, 123, 123, 151, 208, 208, 216, 255, 255, 261], "highest_longitudinal_frequency_at_gamma_cm-1": 340, "frequencies_at_zone_boundary_cm-1": {"Z": [31, 31, 32, 32, 44, 63, 73, 73, 73, 76, 76, 114, 114, 119, 119, 130, 134, 153, 208, 208, 216, 255, 255, 340], "X": [44, 44, 47, 47, 63, 63, 83, 83, 93, 93, 99, 99, 120, 120, 124, 124, 157, 157, 226, 226, 231, 231, 255, 255], "M": [46, 46, 49, 49, 57, 57, 93, 93, 107, 107, 116, 116, 125, 125, 126, 126, 164, 164, 189, 189, 220, 220, 285, 285], "R": [47, 47, 49, 49, 62, 62, 75, 75, 91, 91, 100, 100, 118, 118, 129, 129, 156, 156, 225, 225, 231, 231, 257, 257], "A": [48, 48, 49, 49, 57, 57, 92, 92, 100, 100, 123, 123, 125, 125, 127, 127, 163, 163, 189, 189, 220, 220, 284, 284]}, "dispersion_cm-1": {"(ζ, 0, 0)": {"ζ = 0": [0, 0, 0, 52, 53, 54, 54, 72, 78, 95, 101, 101, 115, 118, 118, 123, 123, 151, 207, 216, 247, 255, 255, 261], "ζ = 1/8*": [17, 21, 32, 55, 56, 56, 57, 72, 75, 95, 101, 108, 111, 118, 121, 126, 129, 146, 209, 216, 250, 250, 253, 260], "ζ = 1/4*": [30, 40, 44, 55, 55, 66, 66, 72, 79, 96, 101, 110, 115, 118, 120, 128, 141, 144, 213, 217, 240, 248, 254, 258], "ζ = 3/8*": [40, 45, 45, 52, 60, 64, 72, 80, 90, 96, 99, 106, 114, 119, 122, 126, 152, 153, 221, 221, 232, 240, 255, 256], "ζ = 1/2": [44, 44, 47, 47, 63, 63, 83, 83, 93, 93, 99, 99, 120, 120, 124, 124, 157, 157, 226, 226, 231, 231, 255, 255]}, "(ζ, ζ, 0)": {"ζ = 0": [0, 0, 0, 52, 53, 54, 54, 72, 78, 95, 101, 101, 115, 118, 118, 123, 123, 151, 207, 216, 247, 255, 255, 261], "ζ = 1/8*": [26, 28, 39, 54, 57, 58, 63, 70, 73, 102, 104, 109, 110, 118, 125, 127, 129, 143, 205, 217, 247, 247, 255, 263], "ζ = 1/4": [39, 46, 48, 55, 57, 59, 71, 83, 91, 109, 110, 113, 115, 121, 125, 126, 144, 148, 199, 218, 226, 235, 268, 271], "ζ = 3/8*": [44, 48, 52, 53, 54, 57, 82, 91, 100, 110, 114, 119, 122, 124, 125, 128, 158, 158, 192, 201, 219, 226, 279, 281], "ζ = 1/2": [46, 46, 49, 49, 57, 57, 93, 93, 107, 107, 116, 116, 125, 125, 126, 126, 164, 164, 189, 189, 220, 220, 285, 285]}, "(0, 0, ζ)": {"ζ = 0": [0, 0, 0, 52, 52, 54, 54, 72, 85, 95, 95, 101, 101, 118, 123, 123, 142, 151, 207, 207, 216, 255, 255, 340], "ζ = 1/8*": [9, 9, 13, 48, 48, 58, 58, 72, 82, 92, 92, 104, 104, 120, 123, 123, 141, 151, 208, 208, 216, 255, 255, 340], "ζ = 1/4*": [17, 17, 26, 43, 43, 63, 63, 72, 76, 86, 86, 108, 108, 122, 122, 123, 139, 152, 208, 208, 216, 255, 255, 340], "ζ = 3/8*": [25, 25, 38, 38, 38, 68, 69, 69, 73, 81, 81, 112, 112, 120, 120, 127, 136, 153, 208, 208, 216, 255, 255, 340], "ζ = 1/2": [31, 31, 32, 32, 44, 63, 73, 73, 73, 76, 76, 114, 114, 119, 119, 130, 134, 153, 208, 208, 216, 255, 255, 340]}}, "density_of_states": {"bin_width_cm-1": 20, "percent_of_modes": [0, 3, 18, 9, 9, 15, 13, 7, 1, 2, 6, 7, 4, 5, 1, 0, 0]}, "mean_frequency_cm-1": 128, "mean_frequency_by_element_cm-1": {"Ag": 68, "Sr": 116, "Te": 99, "F": 228}, "debye_temperature_of_the_mean_frequency_K": 245, "widest_gap_cm-1": 25, "branch_groups": [{"branches": 18, "range_cm-1": [0, 164], "kinetic_energy_percent": {"Ag": 33, "Te": 33, "Sr": 32}}, {"branches": 6, "range_cm-1": [189, 340], "kinetic_energy_percent": {"F": 94}}], "zero_point_energy_meV_per_atom": 23.8, "vibrational_free_energy_meV_per_atom": {"50 K": 22, "100 K": 16, "200 K": -11, "298 K": -49, "600 K": -208, "1000 K": -480}, "vibrational_entropy_J_per_K_mol_atoms": {"50 K": 7.3, "100 K": 17.7, "200 K": 32.3, "298 K": 41.7, "600 K": 58.7, "1000 K": 71.4}, "isochoric_heat_capacity_J_per_K_mol_atoms": {"50 K": 11.3, "100 K": 18.6, "200 K": 22.9, "298 K": 24.0, "600 K": 24.7, "1000 K": 24.9}, "isochoric_specific_heat_at_298_K_J_per_g_K": 0.28, "mean_on_site_force_constant_N_per_m": {"Ag": 35, "Sr": 80, "Te": 83, "F": 60}, "rms_displacement_along_one_axis_at_298_K_Å": {"Ag": 0.151, "Sr": 0.106, "Te": 0.107, "F": 0.112}, "rms_displacement_along_one_axis_at_0_K_Å": {"Ag": 0.052, "Sr": 0.044, "Te": 0.04, "F": 0.065}, "rms_displacement_by_axis_at_298_K_Å": {"Ag": {"c": 0.147, "perpendicular to c": 0.153}, "Sr": {"c": 0.118, "perpendicular to c": 0.099}, "Te": {"c": 0.111, "perpendicular to c": 0.105}, "F": {"c": 0.116, "perpendicular to c": 0.11}}}, "ground_state": {"method": "r²SCAN", "program": "dft", "energy_above_hull_meV_per_atom": 0, "magnetic_order": "none"}, "notes_on_the_results": {"notes": ["The zone's boundary is listed only where a wave doubles the cell. The softest mode there has 73% of its kinetic energy on Ag and 25% on Te, and moves the atoms mostly perpendicular to c. Ag moves furthest."]}, "run_times": {"this_property": ["r²SCAN single point, 9 runs (8 atoms, 128 k-points): 15 to 28 s each on 4 vCPUs (AMD EPYC), summing to 3.8 min.", "r²SCAN single point, 23 runs: from 11 s (16 atoms, 64 k-points) to 60 s (32 atoms, 32 k-points) on 16 vCPUs (AMD EPYC), summing to 11 min.", "r²SCAN DFPT permittivity and Born charges with their ground state (8 atoms, 100 k-points, further k-points of its own for the field's response): 26 s on 16 vCPUs (AMD EPYC).", "phonopy, phonon spectrum and thermal properties from given force constants (8 atoms): 2 s on 4 vCPUs (AMD EPYC).", "phonopy, phonon density of states from given force constants (8 atoms): 2 s on 4 vCPUs (AMD EPYC).", "phonopy, phonon dispersion from given force constants (8 atoms): 2 s on 4 vCPUs (AMD EPYC).", "Together these used 3.2 vCPU-hours."]}}